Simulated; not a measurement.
{"title": "Dissociative adsorption, on bare cubic TaN(100), distorted: H₂ dissociates at a bond to H", "sort": "dissociative adsorption", "process": "Steps of this sort occur in chemical vapour and atomic layer deposition. These molecules and this surface are one of many combinations that were calculated for comparison, and need not be a working process.", "equation": "H₂ → H* + H*", "notation": "A star marks what is bound to the surface.", "surface": "bare cubic TaN(100), distorted", "molecules": ["H₂, hydrogen"], "series": [{"series": "on several surfaces: H₂ dissociates at a bond to H", "what_changes": "the surface", "here": "bare cubic TaN(100), distorted"}, {"series": "on bare cubic TaN(100), distorted: HY dissociates at a bond to H", "what_changes": "the molecule HY", "here": "H₂"}], "method": {"slab": "The slab was cut from the bulk crystal, with 3 atomic layers. The lowest is held at the bulk's places. The best arrangements from annealing with the learned potential PET-MAD-S were at most 0.01 eV lower in DFT. The cell has r²SCAN+rVV10's own lattice constants. Real cubic TaN has vacancies. This perfect, thin slab distorts, which lifts one top N in four and lowers the energy by about 0.17 eV for each top Ta. That pattern is this cell's, not a measured one, and an adsorbate can change it. For this record DFT relaxed all but the 32 held atoms of the slab's 96 (Ta₄₈N₄₈), in a periodic cell of 12.41 by 12.41 Å at 90° (1.54 nm²) that is 20 Å high.", "dft": "Plane-wave PAW DFT in our DFT code, with a cutoff of 510 eV (around which the plane waves fade out), a 3×3 mesh of k-points centred on Γ, Gaussian smearing of 0.2 eV and a dipole correction. Each gas is one molecule in a box, at the same cutoff. Structures were converged on r²SCAN+rVV10's own forces, to 0.03 eV/Å unless a doubt says otherwise, by our optimiser, in which a learned potential only chooses the next point. Each energy is then a single point with a search for lower electronic states, magnetic ones included. The values in rev-vdW-DF2 and RPBE are such single points on r²SCAN+rVV10's structures, and not those methods' own minima or saddles. RPBE has no dispersion term, so can put a state that dispersion binds, as it does a large adsorbed molecule, far too high.", "search": "Paths were searched with the potential PET-MAD (PET-MAD-S 1.6, learned from r²SCAN without spin), with D3(BJ) added. From 8 choices of reacting atoms it relaxed 192 poses with the bonds half made, tried to climb from 15 of them to saddles, and drove the bonds from 20 other starts, and found 35 paths, repeats included. The choices were of these sorts: with the molecule's H brought to an N atom bonded to five Ta, and its H to a Ta atom bonded to five N; over one Ta atom; with the molecule's H brought to a Ta atom bonded to five N, and its H to a Ta atom bonded to five N. A second learned potential made 139 further searches for saddles and relaxed 200 poses of the adsorbed gas. The path that is given began as the second potential's proposal. 10 of the lowest paths were then tried in DFT. The record gives one that runs downhill from the gas if there is one, and otherwise the lowest, preferring those without side reactions. Each saddle has a negative curvature in DFT, and was followed down on both sides. A lower path, or another reaction altogether, may exist. Any barrier between the gas and the path's start wasn't searched for in DFT.", "zero_point_terms": "They are harmonic, from the vibrations of 13 atoms at and around the reacting bonds, with all the others held. Each is for r²SCAN+rVV10's own states, and needn't suit a method whose value is between others.", "warnings": "The optimiser's points go through the program's interface for dynamics, which can warn of a trajectory's energy whenever the search jumps to an unrelated structure. A real change of electronic state at a given structure shows against its single point, and is then listed as a doubt."}, "known_errors": ["This sort of step missed our check against measurements. Against 10 barriers from the gas to the dissociation of H₂, CH₄ and NH₃ on elemental metals, derived from experiments, r²SCAN+rVV10 was off by 0.34 eV on average (55% of their mean size), and too low in 9. Of 24 differences over 0.3 eV between those cases, r²SCAN+rVV10 had the right sign in 24, and was off by 0.26 eV (35%) on average. Most of the references are for a rigid face, where ours relaxes. That of H₂ on Ru is on the way in from the gas, where ours is a later saddle. No precursor was checked.", "In 97 random steps of this kind, searched with one potential, a second search with twice the tries found a path more than 0.1 eV lower, or one with no barrier, in 16, where barriers averaged 0.9 eV. Three slower ones hadn't ended, and neither search can find a mechanism that wasn't among its routes.", "On our structures, mostly of non-metals, VASP's single points repeated 133 of r²SCAN+rVV10's barriers to 0.008 eV on average (1% of their mean size), and 159 reaction energies to 0.012 eV (1%). A finer k-mesh moved such values by under 0.01 eV on average (under 1%), and by 0.17 eV at most.", "This face's energies depend on the slab's thickness. Molecules and reactions weren't tested so. ", "Energies are electronic ones, extrapolated to no smearing, with no zero-point, thermal or entropy terms and no spin–orbit coupling. They hold for this slab and coverage, and the slab's size wasn't varied for this case."], "doubts": ["Some of these results are doubtful; see the notes after them."], "reacting_bonds": {"site_and_mechanism": "with the molecule's H brought to a Ta atom bonded to five N, and its H to a Ta atom bonded to five N (as the search began, since a pair that it drew together doesn't meet on the path)", "bonds_to_break": ["H98–H97"], "pairs_that_the_search_drew_together": ["H98–Ta74", "H97–Ta79"]}, "outcome": "One saddle was found on the path.", "values": [{"quantity": "barrier", "definition": "The energy of the saddle less that of the path's start.", "eV": {"r²SCAN+rVV10": 0.32, "rev-vdW-DF2": 0.38, "RPBE": 0.38}, "agreement": "The slab's 2 methods with dispersion span 0.06 eV, or 19% of r²SCAN+rVV10's value.", "zero_point_term_to_add_eV": {"r²SCAN+rVV10": -0.07}}, {"quantity": "saddle's energy from the gas", "definition": "The energy of the saddle less that of the reactants apart. It's negative where the saddle lies below the gas's level.", "eV": {"r²SCAN+rVV10": 0.11, "rev-vdW-DF2": 0.28, "RPBE": 0.55}, "agreement": "The slab's 2 methods with dispersion agree on the sign, and span 0.17 eV, or 155% of r²SCAN+rVV10's value. RPBE, without dispersion, has the same sign as r²SCAN+rVV10.", "zero_point_term_to_add_eV": {"r²SCAN+rVV10": 0.05}}, {"quantity": "reverse barrier", "definition": "The energy of the saddle less that of the path's end.", "eV": {"r²SCAN+rVV10": 1.29, "rev-vdW-DF2": 1.19, "RPBE": 1.29}, "agreement": "The slab's 2 methods with dispersion span 0.10 eV, or 8% of r²SCAN+rVV10's value.", "zero_point_term_to_add_eV": {"r²SCAN+rVV10": -0.07}}, {"quantity": "largest rise", "definition": "Each method's own largest rise from one state to a later one, between the reactants and the products, among the states that it calculated. In r²SCAN+rVV10 it's from the path's start to the saddle.", "eV": {"r²SCAN+rVV10": 0.32, "rev-vdW-DF2": 0.38, "RPBE": 0.55}, "agreement": "The slab's 2 methods with dispersion span 0.06 eV, or 19% of r²SCAN+rVV10's value.", "zero_point_term_to_add_eV": {"r²SCAN+rVV10": -0.07}}, {"quantity": "adsorption energy", "definition": "The energy of the path's start less that of the reactants apart. It's negative where the gas binds, before it reacts. Only places near the reacting sites were searched.", "eV": {"r²SCAN+rVV10": -0.2, "rev-vdW-DF2": -0.1, "RPBE": 0.17}, "agreement": "The slab's 2 methods with dispersion agree on the sign, and span 0.10 eV, or 50% of r²SCAN+rVV10's value. RPBE, without dispersion, has the opposite sign to r²SCAN+rVV10.", "zero_point_term_to_add_eV": {"r²SCAN+rVV10": 0.12}}, {"quantity": "reaction energy", "definition": "The energy of the path's end less that of the reactants apart. It's negative where the step releases energy. The product is the minimum in which this path ends, and may not be the lowest.", "eV": {"r²SCAN+rVV10": -1.17, "rev-vdW-DF2": -0.91, "RPBE": -0.73}, "agreement": "The slab's 2 methods with dispersion agree on the sign, and span 0.26 eV, or 22% of r²SCAN+rVV10's value. RPBE, without dispersion, has the same sign as r²SCAN+rVV10.", "zero_point_term_to_add_eV": {"r²SCAN+rVV10": 0.13}}], "rate_constants": {"about": "log₁₀ of rates in s⁻¹ over one saddle at one site, by harmonic transition-state theory. Each takes its method's energies, and r²SCAN+rVV10's quantum vibrations of the atoms that the zero-point terms cover, with those under 50 cm⁻¹ raised to that. The spread is that of the methods with dispersion. It isn't the whole error, since tunnelling, other paths, anharmonic motion and the other atoms' entropy are left out. None is given where a barrier is too low for the theory, or from a molecule that the method binds by under 3kT. They haven't been checked against measurements, and aren't rates of growth or etching.", "tables": [{"of": "From the gas over the saddle. It's for a free site and an ideal gas at 1 Torr, and holds while adsorbed molecules mostly desorb again. None is given where they would mostly fill the site.", "rates": [{"celsius": 100, "log10_per_second": {"r²SCAN+rVV10": 2.2, "rev-vdW-DF2": -0.1, "RPBE": -3.7}, "spread_in_decades": 2.3}, {"celsius": 200, "log10_per_second": {"r²SCAN+rVV10": 2.5, "rev-vdW-DF2": 0.7, "RPBE": -2.2}, "spread_in_decades": 1.8}, {"celsius": 300, "log10_per_second": {"r²SCAN+rVV10": 2.7, "rev-vdW-DF2": 1.2, "RPBE": -1.2}, "spread_in_decades": 1.5}, {"celsius": 400, "log10_per_second": {"r²SCAN+rVV10": 2.8, "rev-vdW-DF2": 1.6, "RPBE": -0.4}, "spread_in_decades": 1.2}]}, {"of": "Backwards from the path's end over the saddle.", "rates": [{"celsius": 100, "log10_per_second": {"r²SCAN+rVV10": -3.5, "rev-vdW-DF2": -2.2, "RPBE": -3.5}, "spread_in_decades": 1.3}, {"celsius": 200, "log10_per_second": {"r²SCAN+rVV10": 0.0, "rev-vdW-DF2": 1.1, "RPBE": 0.0}, "spread_in_decades": 1.1}, {"celsius": 300, "log10_per_second": {"r²SCAN+rVV10": 2.3, "rev-vdW-DF2": 3.2, "RPBE": 2.4}, "spread_in_decades": 0.9}, {"celsius": 400, "log10_per_second": {"r²SCAN+rVV10": 4.0, "rev-vdW-DF2": 4.7, "RPBE": 4.0}, "spread_in_decades": 0.7}]}]}, "notes": ["A separate search over sites and conformers found no product of this equation alone that lies more than 0.05 eV below this path's.", "In rev-vdW-DF2 the atoms' moments differ much from r²SCAN+rVV10's in the surface before the step, the path's start, the saddle and the path's end.", "In RPBE the atoms' moments differ much from r²SCAN+rVV10's in the surface before the step, the path's start, the saddle and the path's end."], "states": {"about": "All of these are r²SCAN+rVV10's, unless a key names another method. An atom's number is its place in the cell, and a bonded neighbour is any atom within about 1.3 times the sum of the covalent radii, which at a saddle can be a mere contact. Energies count from the surface before the step, with any arriving gas far away. An imaginary wavenumber is from DFT's curvature along a direction that the optimiser's model gave, so its size is a lower limit. Stiff vibrations are the harmonic ones above 1300 cm⁻¹, of the atoms around the reacting bonds alone. Atoms' moments are Hirshfeld's. Where a molecule has no bound empty level, its LUMO is a state of its box. A d band's centre is taken from 10 eV below the Fermi level to 5 eV above. The dipole is the whole cell's, and is positive where its positive end is on top.", "in_order": [{"state": "the surface before the step", "is": "a minimum", "bonded_neighbours_Å": {"Ta74": "N58 2.12, N90 2.15, N89 2.19, N86 2.20, N85 2.38", "Ta79": "N63 2.13, N90 2.15, N91 2.21, N94 2.26, N95 2.31"}, "bader_charges_e": {"Ta74": 1.82, "Ta79": 1.81}, "moments_muB": {"cell": 0.12, "Ta74": -0.01, "Ta79": 0.01}, "work_function_eV": 3.34, "d_band_centres_from_the_fermi_level_eV": {"Ta74": -0.03, "Ta79": -0.02}, "dipole_e_Å": 0.33}, {"state": "the arriving gas", "is": "a molecule of H₂", "lengths_Å": {"H98–H97": 0.74}, "stiff_vibrations_per_cm": [4432], "bonded_neighbours_Å": {"H97": "H98 0.74", "H98": "H97 0.74"}, "bader_charges_e": {"H97": 0.0, "H98": 0.0}, "homo_lumo_gap_eV": {"r²SCAN+rVV10": 10.91}}, {"state": "the path's start", "is": "a minimum", "energy_eV": -0.2, "lengths_Å": {"H98–H97": 0.77, "H98–Ta74": 3.45, "H97–Ta79": 3.59}, "stiff_vibrations_per_cm": [4006], "bonded_neighbours_Å": {"Ta74": "N58 2.09, N86 2.18, N85 2.19, N90 2.22, N89 2.32", "Ta79": "N63 2.12, N95 2.15, N94 2.19, N91 2.21, N90 2.37", "H97": "H98 0.77, Ta75 2.20", "H98": "H97 0.77, Ta75 2.20"}, "bader_charges_e": {"Ta74": 1.85, "Ta79": 1.81, "H97": -0.01, "H98": 0.0, "sum over the atoms from the gas": -0.01}, "moments_muB": {"cell": -0.07, "Ta74": 0.1, "Ta79": -0.06, "H97": 0.0, "H98": 0.0}, "work_function_eV": 3.18, "dipole_e_Å": 0.57, "other_bonds_since_the_reactants": "Ta75–H97 and Ta75–H98 formed, and Ta34–N93 and Ta36–N95 parted"}, {"state": "the saddle", "is": "a saddle", "energy_eV": 0.11, "lengths_Å": {"H98–H97": 1.09, "H98–Ta74": 2.3, "H97–Ta79": 3.86}, "imaginary_wavenumber_per_cm": 819, "stiff_vibrations_per_cm": [1485, 1707], "bonded_neighbours_Å": {"Ta74": "N58 2.16, N85 2.20, N86 2.25, N90 2.28, N89 2.34", "Ta79": "N63 2.12, N95 2.16, N91 2.19, N94 2.21, N90 2.27", "H97": "Ta75 1.85", "H98": "Ta75 1.86"}, "bader_charges_e": {"Ta74": 1.75, "Ta79": 1.85, "H97": -0.27, "H98": -0.17, "sum over the atoms from the gas": -0.44}, "moments_muB": {"cell": -0.01, "Ta74": 0.13, "Ta79": -0.04, "H97": 0.01, "H98": 0.01}, "work_function_eV": 3.42, "dipole_e_Å": 0.33, "other_bonds_since_the_reactants": "Ta75–H97 and Ta75–H98 formed, and Ta34–N93 and Ta36–N95 parted"}, {"state": "the path's end", "is": "a minimum", "energy_eV": -1.17, "lengths_Å": {"H98–H97": 2.96, "H98–Ta74": 1.78, "H97–Ta79": 3.74}, "stiff_vibrations_per_cm": [1796, 1810], "bonded_neighbours_Å": {"Ta74": "H98 1.78, N86 2.18, N85 2.21, N90 2.23, N89 2.29, N58 2.38", "Ta79": "N63 2.10, N95 2.16, N94 2.20, N91 2.22, N90 2.29", "H97": "Ta75 1.78", "H98": "Ta74 1.78"}, "bader_charges_e": {"Ta74": 2.0, "Ta79": 1.88, "H97": -0.46, "H98": -0.46, "sum over the atoms from the gas": -0.92}, "moments_muB": {"cell": -1.23, "Ta74": -0.01, "Ta79": -0.05, "H97": 0.0, "H98": 0.0}, "work_function_eV": 3.73, "dipole_e_Å": 0.04, "other_bonds_since_the_reactants": "Ta75–H97 formed"}]}, "structures": {"about": "Positions in Å of the reacting groups and the atoms that hold them, with the vacuum along +z. The slab is periodic in its plane, so two bonded atoms may be printed a cell apart. The minima and saddles are r²SCAN+rVV10's.", "the path's start": "N58 10.88 7.59 8.16; N63 13.96 10.69 8.15; Ta74 10.77 7.82 10.23; Ta75 10.78 10.76 10.24; Ta79 14.10 10.97 10.24; N85 9.36 6.19 10.62; N86 9.22 9.28 10.68; N89 12.42 6.20 10.37; N90 12.43 9.29 10.36; N91 12.43 12.41 10.35; N94 15.49 9.31 10.55; N95 15.54 12.41 10.91; H97 11.22 10.94 12.38; H98 10.61 10.49 12.42", "the saddle": "N58 10.87 7.60 8.15; N63 13.98 10.70 8.12; Ta74 10.77 7.87 10.29; Ta75 10.80 10.63 10.45; Ta79 14.09 10.97 10.22; N85 9.35 6.22 10.60; N86 9.04 9.29 10.54; N89 12.42 6.21 10.37; N90 12.54 9.31 10.27; N91 12.43 12.41 10.35; N94 15.51 9.31 10.53; N95 15.53 12.42 10.92; H97 10.86 10.52 12.30; H98 10.85 9.50 11.92", "the path's end": "N58 10.82 7.64 8.05; N63 14.00 10.68 8.16; Ta74 10.83 7.83 10.42; Ta75 10.82 10.78 10.43; Ta79 14.08 10.94 10.24; N85 9.35 6.18 10.52; N86 9.24 9.30 10.70; N89 12.42 6.19 10.36; N90 12.49 9.31 10.37; N91 12.43 12.42 10.36; N94 15.51 9.31 10.56; N95 15.55 12.41 10.87; H97 10.91 10.78 12.21; H98 10.92 7.82 12.20"}, "notes_on_the_results": {"doubts": ["By the path's start, Ta34–N93 parted too. The equation doesn't show that, and the energies include it.", "The program warned of the electronic state or energy of the path's start (changed order).", "The program warned of the electronic state or energy of the saddle (changed order, unconfirmed state).", "The program warned of the electronic state or energy of the path's end (changed order, unconfirmed state)."]}, "run_times": ["search for the step's paths with the learned potential PET-MAD and D3(BJ) (98 atoms): 735 s on 16 vCPUs (AMD EPYC).", "first guesses at the step's saddles with the learned potential PET-MAD and D3(BJ) (98 atoms): 258 s on 16 vCPUs (AMD EPYC).", "searches for saddles and their ends with a learned potential, and not DFT, 3 runs (98 atoms): 10 to 54 s each on one shared H100.", "turning groups about their bonds, with no energies: 2 s on 4 vCPUs (Intel Xeon).", "relaxations with a learned potential, and not DFT, 2 runs (98 atoms): 41 to 45 s each on one shared H100.", "checks of the proposed structures with the learned potential PET-MAD and D3(BJ), 2 runs (98 atoms): 23 to 137 s each on 8 vCPUs (AMD EPYC, Intel Xeon).", "r²SCAN+rVV10 relaxation in our DFT code, with the learned potential PET-MAD choosing the steps (96 atoms): 657 s on 16 vCPUs (AMD EPYC).", "r²SCAN+rVV10 single point in our DFT code, with a search for lower electronic states (96 atoms): 8,060 s on 16 vCPUs (AMD EPYC).", "r²SCAN+rVV10 relaxation of a molecule in our DFT code, with the learned potential PET-MAD choosing the steps (2 atoms): 11 s on 8 vCPUs (AMD EPYC).", "r²SCAN+rVV10 single point of a molecule in our DFT code, with a search for lower electronic states (2 atoms): 13 s on 8 vCPUs (AMD EPYC).", "r²SCAN+rVV10 search for saddles and their ends in our DFT code, with the learned potential PET-MAD choosing the steps (98 atoms): 53,355 s on 32 vCPUs (AMD EPYC).", "r²SCAN+rVV10 single point in our DFT code, with a search for lower electronic states, 8 runs (98 atoms): 1,593 to 3,453 s each on 32 vCPUs (AMD EPYC, Intel Xeon).", "r²SCAN+rVV10 relaxation in our DFT code, with the learned potential PET-MAD choosing the steps, 5 runs (98 atoms): 3,427 to 7,257 s each on 32 vCPUs (AMD EPYC, Intel Xeon).", "search for the lowest product with the learned potential PET-MAD and D3(BJ) (98 atoms): 248 s on 16 vCPUs (AMD EPYC).", "rev-vdW-DF2 single point of a molecule in our DFT code, with a search for lower electronic states (2 atoms): 9 s on 8 vCPUs (AMD EPYC).", "RPBE single point of a molecule in our DFT code, with a search for lower electronic states (2 atoms): 5 s on 8 vCPUs (AMD EPYC).", "rev-vdW-DF2 single point in our DFT code, with a search for lower electronic states (96 atoms): 299 s on 32 vCPUs (AMD EPYC).", "RPBE single point in our DFT code, with a search for lower electronic states (96 atoms): 418 s on 32 vCPUs (AMD EPYC).", "rev-vdW-DF2 single points on 3 structures in our DFT code, with a search for lower electronic states (98 atoms): 2,245 s on 32 vCPUs (Intel Xeon).", "RPBE single points on 3 structures in our DFT code, with a search for lower electronic states (98 atoms): 2,596 s on 32 vCPUs (AMD EPYC).", "r²SCAN+rVV10 force constants by finite differences in our DFT code, 3 runs (98 atoms): 6,336 to 10,545 s each on 32 vCPUs (AMD EPYC, Intel Xeon).", "r²SCAN+rVV10 force constants by finite differences in our DFT code (2 atoms): 19 s on 8 vCPUs (AMD EPYC).", "r²SCAN+rVV10 force constants by finite differences in our DFT code (96 atoms): 3,718 s on 16 vCPUs (AMD EPYC)."]}